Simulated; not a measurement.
{"formula": "Sr2Ag3InSn4", "space_group": "P-4m2", "property": "plasma frequency and Fermi velocity", "method": {"name": "r²SCAN", "program": "The DFT code and BoltzTraP2 26.3.1", "known_error": "In our tests on 28 metals, its plasma frequencies missed the measured ones by 13% in the median and were mostly too high, most of all in the magnets Fe and FeSn, at 1.7 and 2.6 times the measured."}, "notes": ["BoltzTraP2 interpolated the bands from 216 irreducible k-points. The sums over the Fermi surface are at 300 K, without spin–orbit coupling. The plasma frequency is Drude's, unscreened. All electrons are taken to have one mean free path λ, which isn't calculated. Correlations that make electrons heavier are left out."], "values": {"plasma_frequency_eV": 4.19, "rms_fermi_velocity_1e5_m_per_s": 8.1, "resistivity_times_mean_free_path_1e-16_ohm_m2": 25.0, "lowest_plasma_frequency_eV": 1.62, "highest_plasma_frequency_eV": 5.0, "resistivity_times_mean_free_path_along_best_axis_1e-16_ohm_m2": 18.0, "resistivity_times_mean_free_path_along_worst_axis_1e-16_ohm_m2": 114}, "structure": {"cell": {"a": 4.6, "c": 12.361}, "sites": [["Sr", "2g", 0, 0.5, 0.2548], ["Ag", "1a", 0, 0, 0], ["Ag", "2g", 0, 0.5, 0.6386], ["In", "1b", 0.5, 0.5, 0], ["Sn", "1c", 0.5, 0.5, 0.5], ["Sn", "1d", 0, 0, 0.5], ["Sn", "2g", 0, 0.5, 0.8573]], "relaxed_in": "r²SCAN", "starting_structure": "a calculated one from the Alexandria database"}, "ground_state": {"method": "r²SCAN", "program": "dft", "energy_above_hull_meV_per_atom": 0, "magnetic_order": "none"}, "notes_on_the_results": {"notes": ["The plasma frequency is 5.00 eV in the ab plane and 1.62 along c, with a root mean square of 4.19. On their own k-mesh, these sums have 0.27 states per eV and atom at the Fermi level.", "The resistivity times λ is 18.0 × 10⁻¹⁶ Ω m² in the ab plane and 114 along c, with a harmonic mean of 25.0."]}, "run_times": {"this_property": ["r²SCAN single point with band energies (10 atoms, 196 k-points, bands at 40 k-points): 25 s on 4 vCPUs (AMD EPYC).", "r²SCAN single point with band energies, 4 runs (10 atoms, 196 k-points): from 13 s (bands at 92 k-points) to 42 s (bands at 320 k-points) on 16 vCPUs (AMD EPYC), summing to 1.9 min.", "BoltzTraP2, band interpolation and Boltzmann transport, 3 runs (10 atoms, 4 bands): from 5 s (40 irreducible k-points) to 8 s (216 irreducible k-points) on 4 vCPUs (AMD EPYC), summing to 19 s.", "Together these used 34 vCPU-minutes."]}}